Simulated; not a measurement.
{"formula": "Y2NiAs", "space_group": "Amm2", "property": "electric field gradients and quadrupole couplings", "method": {"name": "r²SCAN", "program": "our DFT code", "known_error": "In our tests on 74 crystals, 83 quadrupole couplings of various elements lay typically 10% from the measured ones, and within 25% four times in five, though small ones can be far off."}, "notes": ["The gradients are for atoms at rest. Vzz is the tensor's principal value of largest size. A coupling is the size of eQVzz/h, for the isotope's tabulated quadrupole moment Q (Stone, IAEA, INDC(NDS)-0833, 2021). A site's number counts its element's sites in the structure's order.", "The gradient at Ni is less sure than the known error says. In our repeats of gradients over 0.3 × 10²¹ V/m² that passed our other checks, our DFT code's and VASP's sizes differed by over a quarter at 17 of 48 sites of Ni and 12 of 44 of Ir, against 4% of all others."], "caution": "Some of these results are doubtful; see the notes after them.", "structure": {"cell": {"a": 4.063, "b": 3.958, "c": 10.621}, "sites": [["Y", "2a", 0, 0, 0], ["Y", "2b", 0.5, 0, 0.2804], ["Ni", "2a", 0, 0, 0.7235], ["As", "2b", 0.5, 0, 0.5691]], "relaxed_in": "r²SCAN", "starting_structure": "a calculated one from the Alexandria database"}, "values": {"sites": {"Y1": {"Vzz_1e21_V_per_m2": -4.18, "asymmetry": 0.47}, "Y2": {"Vzz_1e21_V_per_m2": -4.94, "asymmetry": 0.96}, "Ni": {"Vzz_1e21_V_per_m2": 1.87, "asymmetry": 0.8, "isotope": "61Ni", "quadrupole_coupling_size_MHz": 7.34, "highest_NQR_line_MHz": 4.04}, "As": {"Vzz_1e21_V_per_m2": -5.45, "asymmetry": 0.02, "Vzz_axis": "along b", "isotope": "75As", "quadrupole_coupling_size_MHz": 41.0, "highest_NQR_line_MHz": 20.5}}}, "ground_state": {"method": "r²SCAN", "program": "our DFT code", "energy_above_hull_meV_per_atom": 91, "magnetic_order": "none"}, "notes_on_the_results": {"notes": ["By Löwdin's projections, As's p orbital along the axis of Vzz holds 1.37 electrons, and the two across it 1.35 each on average. These counts move charge from anions to cations, so they compare only between sites with like neighbours, and to about 0.03 electron. In our tests an imbalance of under 0.2 electron followed the gradient poorly.", "At Y1, Y2 and Ni, a coarser mesh of k-points may change the gradient by up to a quarter, or by 0.04 × 10²¹ V/m² where it is small.", "Where the asymmetry is near 1, Vzz's sign and axis say little."]}, "run_times": {"this_property": ["Our DFT code, r²SCAN single point with electric field gradients, 2 runs (4 atoms): 19 s (4,608 k-points) and 41 s (11,760 k-points) on 16 vCPUs (AMD EPYC).", "Our DFT code, r²SCAN single point (4 atoms, 2,560 k-points): 71 s on 4 vCPUs (Intel Xeon).", "Together these used 21 vCPU-minutes."]}}